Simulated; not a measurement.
{"formula": "Pu2F5", "space_group": "C2/c", "property": "Bader charges", "method": {"name": "r²SCAN+U (U = 1 eV on Pu), with Bader's analysis of the density", "program": "our DFT code", "known_error": "In our tests on over 100 crystals, our DFT code's and VASP's mean charges of an element differed by 0.01 e in the median, and by about 0.3 e at most, in perchlorates, where our DFT code's match a calculation with all the electrons."}, "notes": ["A Bader charge is not an oxidation state: in a salt it's usually smaller, and in an alloy it also counts how the atoms share the space.", "Our own script averages the atoms' charges, and gives any maximum of the density on a bond between two like atoms of a non-metal or metalloid to those atoms.", "The values leave out spin–orbit coupling.", "The remaining notes are on the crystal's structure and ground state.", "r²SCAN+U can choose the wrong magnetic order, or give one to a crystal that really has none."], "caution": "The crystal's structure or ground state is in some doubt; see the notes after the results.", "structure": {"cell": {"a": 13.077, "b": 4.618, "c": 6.938, "beta": 99.84}, "sites": [["Pu", "8f", 0.1117, 0.1921, 0.0858], ["F", "4e", 0, 0.8447, 0.25], ["F", "8f", 0.0844, 0.322, 0.4275], ["F", "8f", 0.2151, 0.1146, 0.8308]], "relaxed_in": "r²SCAN+U (U = 1 eV on Pu)", "starting_structure": "a calculated one from the Alexandria database"}, "values": {"mean_charges_e": {"Pu": 2.04, "F": -0.81}, "mean_basin_volumes_Å3": {"Pu": 18.6, "F": 13.2}}, "ground_state": {"method": "r²SCAN+U", "program": "our DFT code", "energy_above_hull_meV_per_atom": 46, "magnetic_order": "antiferromagnetic", "kind_of_order_is_decided_in_this_method": false}, "notes_on_the_results": {"notes": ["The remaining notes are on the crystal's structure and ground state.", "Another structure of this formula, one from Alexandria in space group Ibam, lies 30 meV per atom below the crystal.", "The lowest calculated mixture of competing phases rests on the fitted energy of Pu, with which that metal's compounds can be off by 1 eV for each of its atoms. Alloys and other metal-rich compounds of Pu are left out in r²SCAN+U, and one of them might lower the mixture.", "The ground state's moments on plutonium are the spins alone, without the orbital moments that spin–orbit coupling brings. The real moments on plutonium, and their order, may be quite different, or they may vanish.", "The magnetic order is undecided, since the lowest states are too close to rank with confidence.", "The ground state's band edges weren't searched for again with spin–orbit coupling, so its gap with that may be too wide."]}, "run_times": {"this_property": ["Our DFT code, r²SCAN+U single point with Bader charges (28 atoms, 96 k-points, spin-polarised): 1.9 min on 16 vCPUs (Intel Xeon)."]}}